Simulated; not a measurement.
{"formula": "ScMg2Pt", "space_group": "Cmcm", "property": "orbital make-up of the electronic states", "method": {"name": "r²SCAN, with Löwdin's projections of the states", "program": "our DFT code", "known_error": "In our tests on 61 crystals, our DFT code and VASP agreed within 0.05 eV on a centre and 1 point on a share nine times in ten, but another choice of orbitals often changes a share by 10 to 60% of itself, and typically moves a centre by 0.1 eV, or by 0.3 for an early metal's d and 0.7 for a metal's p."}, "notes": ["Our DFT code projects the states on free atoms' orbitals, made orthogonal by Löwdin's method, and our own script averages over energy, so counts and shares are approximate.", "A shell's centre is the mean energy of the middle 80% of its filled states, over all its element's atoms, and its marks are the means around their 10% and 90% points. Its count includes its share of the bonds, so a formally empty shell has one too.", "Energies are from the Fermi level, and states are counted down to −12 eV, or −17 for Sc 3d. A shell may have gaps between its marks, so its centre is a mean and needn't be a level. Weight in a distant band can pull a mark far out, and the centre too.", "Densities of states are of both spins, and are converged to about 5%, except beside narrow peaks and in dips. Those at the Fermi level are averaged over about 0.1 eV, so beside a steep edge they take in its tail.", "The d shell of Sc is wide enough to take in part of the neighbours' states, so its weight in the filled states and at the Fermi level can be too high.", "These states are calculated without spin–orbit coupling, which would split Pt 5d."], "caution": "Some of these results are doubtful; see the notes after them.", "values": {"filled_shells": {"Sc 3d": {"electrons_per_atom": 1.9, "centre_eV": -1.92, "lower_mark_eV": -4.3, "upper_mark_eV": -0.2}, "Pt 5d": {"electrons_per_atom": 9.3, "centre_eV": -3.74, "lower_mark_eV": -4.4, "upper_mark_eV": -2.9}}, "states_at_the_fermi_level_per_eV_per_atom": 0.5, "mean_states_per_eV_per_atom_in_ranges_from_the_fermi_level": {"−1.5 to 0 eV": 0.45, "−0.3 to 0 eV": 0.52, "0 to 0.3 eV": 0.57, "0 to 1.5 eV": 0.72}, "shares_at_the_fermi_level_percent": {"Sc 3d": 47, "Pt 5d": 6, "the rest": 47}, "states_at_the_fermi_level_per_eV_per_atom_of_its_element": {"Sc 3d": 0.93, "Pt 5d": 0.13}}, "structure": {"cell": {"a": 4.077, "b": 9.488, "c": 8.261}, "sites": [["Sc", "4c", 0, 0.0569, 0.25], ["Mg", "8f", 0, 0.3508, 0.0585], ["Pt", "4c", 0, 0.7519, 0.25]], "relaxed_in": "r²SCAN", "starting_structure": "a calculated one from the Alexandria database"}, "ground_state": {"method": "r²SCAN", "program": "our DFT code", "energy_above_hull_meV_per_atom": 19, "magnetic_order": "none"}, "notes_on_the_results": {"notes": ["Within 1.5 eV of the Fermi level the density of states, per eV and atom and averaged over about 0.1 eV, is highest (1.22) at the upper end of that range. Within 1.5 eV of the Fermi level it is lowest (0.32) at the lower end of that range.", "The rest of the states lies in shells that aren't named, such as most elements' outer s, or in no orbital, as between the atoms. At the Fermi level it is so large that the named shells are a poor description. Most metals' empty p shells aren't projected on, so their neighbours' counts and shares take in part of that weight."]}, "run_times": {"this_property": ["Our DFT code, r²SCAN single point with density of states (8 atoms, 500 k-points, 2,592-point k-mesh for the density of states): 25 s on 16 vCPUs (AMD EPYC)."]}}